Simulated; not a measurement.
{"step": "Ta((CH3)3CN)* → Ta* + (CH3)3CN*", "face": "ε-TaN(10-11)", "about": "Part of a network of reactions for the thermal atomic layer deposition of TaN on itself. The slab was cut from the crystal at rev-vdW-DF2's lattice (a = 5.210, c = 2.913 Å), and is 9.2 Å thick, with its lowest 58% of atoms held and N outermost. In rev-vdW-DF2 it had the lowest surface energy of 12 endings with the film's own formula, of 4 low-index faces that aren't polar, each in its smallest cell. In rev-vdW-DF2's tests of this slab with Cl, CO and an adatom, a finer k-mesh than the energies' moved an energy of adsorption by up to 0.02 eV (0.7%), a wider cell (where the site was the same) by 0.006 eV (0.3%), and more held layers by 0.03 eV (1.1%), where the percentages are of those energies' mean size. Vibrations are taken on a rigid slab, so by the reduced mass the stretch of a bond to one of its N, other than H's, can be a quarter or more too low. The film is taken to be this form of the crystal, though it may grow in another, or be amorphous.", "method": "Plane-wave PAW DFT in our DFT code. rev-vdW-DF2 made the structures and vibrations, from starts that learned potentials proposed, and r²SCAN+rVV10, optB88-vdW and RPBE are single points on those structures. optB88-vdW is close kin to rev-vdW-DF2, so their agreement shows little, and RPBE has no dispersion, so it binds large fragments too weakly. A star marks what is adsorbed. Each fragment is alone in its cell on a clean face, where a film that grows is crowded and rough. Energies are electronic, with no zero-point energy unless they say so. The slab is Ta48N48, with its lowest 56 atoms held, in a cell of 1.12 nm² by 27.5 Å, with a dipole correction. Its k-mesh is 2×2 shifted for structures and 3×3 shifted for energies, which are extrapolated from a Gaussian smearing of 0.2 eV. Each energy had a search for lower electronic states. rev-vdW-DF2's also tested for a magnet, and the other methods have spin only where it found one. Wavenumbers are with the slab held still, so by the reduced mass the stretch of a bond to one of its atoms is too low, by up to about half where that atom is much the lighter. Reactants and products are each at their lowest found, and apart, from runs that aren't among those timed here. Atoms count as bonded within 1.22 times the sum of their covalent radii plus 0.1 Å, and hollows of different stacking aren't told apart.", "search": "The learned potential PET-MAD began 36 scans and 80 guesses with the bonds half made, and refined the lowest, which it also tried at 24 other places. Another learned potential climbed from 32 copies of the lowest tops. DFT tried 2 of the lowest paths, and a lower one may exist. Moves between sites and conformers are taken to be faster than the step. One calculator jumped between all these structures, which is the likely cause of any warning on its trajectory's energy.", "known_errors": ["Against 15 barriers of small molecules on Ru, Rh, Ir and NiAl, derived from measurements (three are those of functionals that match molecular beams, one of them RPBE), the mean absolute error was 0.41 eV (46% of the mean size) in rev-vdW-DF2, 0.50 (55%) in r²SCAN+rVV10, 0.35 (39%) in optB88-vdW and 0.16 (18%) in RPBE. On average rev-vdW-DF2 put the 7 from the gas 0.56 eV (77%) too low, the 5 splittings on the surface 0.29 eV (31%) too low and the 3 recombinations 0.28 eV (22%) too high. In rev-vdW-DF2, 29 differences between them of over 0.2 eV (0.87 on average) were 58% off, and 86% had the right sign. So rev-vdW-DF2 missed our pass mark (0.2 eV and 25%, with differences under 50% off and 85% right in sign). RPBE met it. Trends between faces are barely tested. No measured case had a halogen, a precursor or a large ligand, or was on Mo or a silicide.", "In all 26 whole reactions that were checked against tabulated enthalpies (of metal halides, carbonyls and RuO₄), all four methods put the way from the gaseous precursor to the film too far uphill, by a mean 1.6 to 1.9 eV a molecule (47% to 57% of the mean size). Their spread doesn't show this error, and how it's shared among the steps is unknown.", "A random 162 steps were searched again on PET-MAD alone, about three times as hard and from another seed. In rev-vdW-DF2 its top was over 0.1 eV lower (about 14% of a typical barrier) in 24, and that much higher in 11. Only 10 of the lower ones were converged saddles that lead to the products, and those were at most 0.5 eV lower.", "As a test of the program alone, VASP made r²SCAN+rVV10 single points on the same structures for 1099 steps of smaller fragments without spin. Its barriers differed from our DFT code's by a mean 0.004 eV (0.6% of their mean size), and by at most 0.03."], "top_above_the_reactants_eV": {"r²SCAN+rVV10": 1.14, "optB88-vdW": 1.09, "RPBE": 1.04}, "reaction_energy_eV": {"rev-vdW-DF2": 0.24, "r²SCAN+rVV10": 0.33, "optB88-vdW": 0.26, "RPBE": 0.34, "range": "0.10 eV, 34% of their mean size (0.09 eV without RPBE)", "signs": "agree"}, "rates": {"about": "By transition-state theory, at kT/h over the highest in free energy of the top and the two sides, with no tunnelling, diffusion or count of equivalent paths. Where two fragments meet, a constant is per site, and is to be multiplied by both coverages. The adsorbate's atoms vibrate harmonically on a rigid slab, with imaginary modes and those under 50 cm⁻¹ raised to that, which understates the entropy of what is loosely bound.", "°C": [200, 300, 400], "forward": {"rev-vdW-DF2_zero_point_change_to_the_top_eV": -0.01, "rev-vdW-DF2_prefactor_over_the_top_at_300_°C_per_s": "6.3e+12", "log10_rate_constant_per_s": {"rev-vdW-DF2": [1.6, 3.6, 5.0], "r²SCAN+rVV10": [0.8, 2.9, 4.4], "optB88-vdW": [1.3, 3.3, 4.7], "RPBE": [1.9, 3.8, 5.2], "range": [1.1, 0.9, 0.8], "range_without_RPBE": [0.8, 0.7, 0.6]}}, "backward": {"rev-vdW-DF2_zero_point_change_to_the_top_eV": -0.01, "rev-vdW-DF2_prefactor_over_the_top_at_300_°C_per_s": "2.2e+12", "log10_rate_constant_per_s": {"rev-vdW-DF2": [3.7, 5.2, 6.3], "r²SCAN+rVV10": [3.8, 5.3, 6.4], "optB88-vdW": [3.6, 5.1, 6.2], "RPBE": [5.1, 6.4, 7.3], "range": [1.5, 1.3, 1.1], "range_without_RPBE": [0.2, 0.2, 0.2]}}}, "in_rev-vdW-DF2": {"apart": {"Ta((CH3)3CN)*": "Ta to 1 N and 4 Ta; N to 2 Ta", "Ta*": "Ta to 2 N and 4 Ta", "(CH3)3CN*": "N to 3 Ta"}, "along_the_path": {"before": {"eV_against_the_top_on_the_structures_mesh": -1.0, "parting_Ta1–C7_Å": 2.71, "bonded": "Ta to 2 N and 4 Ta; N to 2 Ta"}, "top": {"eV_against_the_top_on_the_structures_mesh": 0.0, "parting_Ta1–C7_Å": 4.19, "bonded": "Ta to 2 N and 4 Ta; C to 1 Ta; N to 1 Ta"}}, "at_the_top": {"bonds_to_the_slab_Å": {"Ta1–N(s)": [1.97, 2.0], "Ta1–Ta(s)": [2.79, 2.82, 3.01, 3.29], "C11–Ta(s)": [2.79], "N15–Ta(s)": [1.88]}, "own_bonds_Å": {"C2–C6": 1.54, "C6–C7": 1.54, "C6–C11": 1.54, "C6–N15": 1.45}, "bader_charge_e": 0.03, "bader_charges_e": {"Ta1": 0.91, "C2": 0.01, "C6": 0.4, "C7": 0.02, "C11": -0.05, "N15": -1.24}, "work_function_eV": {"clean": 4.28, "with_it": 3.44}, "d_band_centre_of_the_bonded_atoms_when_clean_eV": 0.92, "largest_move_of_a_slab_atom_Å": 0.28, "wavenumbers_cm-1": "17 58 69 92 109 155 168 192 235 239 281 322 355 379 476 493 534 779 877 896 930 989 1006 1053 1176 1185 1197 1283 1341 1363 1411 1421 1430 1433 1442 1483 2794 2866 2911 2917 2975 2981 2993 3018 3020", "structure_Å": "Ta1 0.00 0.00 0.91; C2 2.57 2.46 2.97; H3 2.12 1.46 3.07; H4 3.47 2.35 2.35; H5 2.85 2.82 3.97; C6 1.57 3.43 2.32; C7 0.29 3.52 3.17; H8 -0.46 4.17 2.68; H9 -0.16 2.52 3.29; H10 0.52 3.92 4.17; C11 2.21 4.82 2.19; H12 3.15 4.72 1.61; H13 2.51 5.28 3.15; H14 1.49 5.53 1.72; N15 1.24 3.03 0.97; Ta(s) -1.72 0.28 -1.26; Ta(s) 0.23 -2.42 -0.87; Ta(s) 0.25 2.90 -0.63; N(s) 0.38 0.81 -0.87; Ta(s) 2.43 0.08 -0.50; N(s) -1.26 -1.34 0.21; Ta(s) 2.47 5.38 -0.53"}}, "run_times": ["a search for a fragment's poses with the learned potential PET-MAD (111 atoms): 1,098 s on 16 vCPUs (Intel Xeon).", "a search for a step's saddles with the learned potential PET-MAD (111 atoms): 5,080 s on 16 vCPUs (Intel Xeon).", "rev-vdW-DF2 search for a saddle and its ends in our DFT code, with the learned potential PET-MAD choosing the steps, 2 runs (111 atoms): 4,826 to 10,414 s each on 16 vCPUs (Intel Xeon).", "rev-vdW-DF2 relaxation of a slab in our DFT code (96 atoms): 72 s on 16 vCPUs (AMD EPYC).", "rev-vdW-DF2 single point on a slab in our DFT code, with a search for lower electronic states, 3 runs (96 to 111 atoms): 88 to 1,046 s each on 16 vCPUs (AMD EPYC, Intel Xeon).", "r²SCAN+rVV10 single point on a slab in our DFT code, with a search for lower electronic states, 2 runs (96 to 111 atoms): 280 to 329 s each on 16 vCPUs (AMD EPYC).", "optB88-vdW single point on a slab in our DFT code, with a search for lower electronic states, 2 runs (96 to 111 atoms): 127 to 175 s each on 16 vCPUs (AMD EPYC, Intel Xeon).", "RPBE single point on a slab in our DFT code, with a search for lower electronic states, 2 runs (96 to 111 atoms): 103 to 145 s each on 16 vCPUs (Intel Xeon).", "searches for saddles and their ends with a learned potential, and not DFT (111 atoms): 29 s on one shared H100.", "rev-vdW-DF2 force constants of an adsorbate by finite differences in our DFT code, 3 runs (111 atoms): 755 to 1,255 s each on 16 vCPUs (AMD EPYC)."]}